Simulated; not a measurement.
{"formula": "Sn3Sb2Se6", "space_group": "P-3", "property": "plasma frequency and Fermi velocity", "method": {"name": "r²SCAN+rVV10", "program": "The DFT code and BoltzTraP2 26.3.1", "known_error": "In our tests on 28 metals, its plasma frequencies missed the measured ones by 13% in the median and were mostly too high, most of all in the magnets Fe and FeSn, at 1.7 and 2.6 times the measured."}, "notes": ["BoltzTraP2 interpolated the bands from 374 irreducible k-points. The sums over the Fermi surface are at 300 K, without spin–orbit coupling. The plasma frequency is Drude's, unscreened. All electrons are taken to have one mean free path λ, which isn't calculated. Correlations that make electrons heavier are left out."], "caution": "Some of these results are doubtful; see the notes after them.", "structure": {"cell": {"a": 7.335, "c": 6.886}, "sites": [["Sn", "1a", 0, 0, 0], ["Sn", "2d", "1/3", "2/3", 0.4506], ["Sb", "2d", "1/3", "2/3", 0.952], ["Se", "6g", 0.0634, 0.3492, 0.7382]], "relaxed_in": "r²SCAN+rVV10", "starting_structure": "a calculated one from the Alexandria database"}, "values": {"plasma_frequency_eV": 0.48, "rms_fermi_velocity_1e5_m_per_s": 3.12, "resistivity_times_mean_free_path_1e-16_ohm_m2": 852, "lowest_plasma_frequency_eV": 0.46, "highest_plasma_frequency_eV": 0.51, "resistivity_times_mean_free_path_along_best_axis_1e-16_ohm_m2": 740, "resistivity_times_mean_free_path_along_worst_axis_1e-16_ohm_m2": 922}, "ground_state": {"method": "r²SCAN+rVV10", "program": "dft", "energy_above_hull_meV_per_atom": 96, "magnetic_order": "none"}, "notes_on_the_results": {"notes": ["The plasma frequency is 0.46 eV in the ab plane and 0.51 along c, with a root mean square of 0.48. On their own k-mesh, these sums have 0.026 states per eV and atom at the Fermi level.", "The resistivity times λ is 922 × 10⁻¹⁶ Ω m² in the ab plane and 740 along c, with a harmonic mean of 852.", "In this method it has few carriers, whose number rests on a slight overlap of the bands, so these figures are only rough.", "The remaining notes are on the crystal's structure and ground state.", "The ground state's bands, in r²SCAN+rVV10, touch or overlap only slightly, and that functional can close a real gap."]}, "run_times": {"this_property": ["r²SCAN+rVV10 single point with band energies, 5 runs (11 atoms, 150 k-points): from 12 s (bands at 55 k-points) to 29 s (bands at 374 k-points) on 16 vCPUs (AMD EPYC), summing to 1.8 min.", "BoltzTraP2, band interpolation and Boltzmann transport, 3 runs (11 atoms, 5 bands): from 3 s (55 irreducible k-points) to 3 s (374 irreducible k-points) on 4 vCPUs (Intel Xeon), summing to 9 s.", "Together these used 30 vCPU-minutes."]}}